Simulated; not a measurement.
{"formula": "NiAl2S4", "space_group": "R-3m", "property": "band gap", "method": {"name": "HSE06, without phonons or spin–orbit coupling", "program": "dft", "known_error": "In our tests on 44 magnetic insulators of 3d metals, HSE06 missed the measured gap, mostly an edge of absorption, by 0.7 eV on average, and was usually too wide."}, "notes": ["Whether the gap is direct is judged in the zone of the magnetic cell, which is 4 times as large as the crystal's primitive cell and folds its bands.", "HSE06 can open a false gap in a magnetic chalcogenide, pnictide or intermetallic compound of V, Cr, Fe, Co or Ni that is really a metal, or make a real gap far too wide: in one of our tests three times the measured one.", "The remaining notes are on the crystal's structure and ground state.", "r²SCAN+rVV10 can choose the wrong magnetic order, or give one to a crystal that really has none."], "caution": "The crystal's structure or ground state is in some doubt; see the notes after the results.", "values": {"band_gap_eV": 2.17, "gap_type": "direct", "least_direct_gap_eV": 2.17}, "structure": {"cell": {"a": 3.598, "c": 36.116}, "sites": [["Ni", "3a", 0, 0, 0], ["Al", "6c", 0, 0, 0.2394], ["S", "6c", 0, 0, 0.1215], ["S", "6c", 0, 0, 0.2996]], "relaxed_in": "r²SCAN+rVV10", "starting_structure": "a calculated one from the Alexandria database"}, "ground_state": {"method": "r²SCAN+rVV10", "program": "dft", "energy_above_hull_meV_per_atom": 14, "band_gap_eV": 1.17, "magnetic_order": "antiferromagnetic"}, "notes_on_the_results": {"notes": ["The remaining notes are on the crystal's structure and ground state.", "A non-collinear magnetic order, of which none was calculated, is likely to be lower.", "In its magnetic order, a distortion shifts atoms by up to 0.01 Å, which is averaged out in the structure that is given."]}, "run_times": {"this_property": ["HSE06 single point with band energies (28 atoms, 20 k-points, bands at 4 k-points, spin-polarised): 1.8 min on 32 vCPUs (Intel Xeon)."]}}